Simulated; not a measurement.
{"formula": "NiRhP", "space_group": "P-62m", "property": "electric field gradients and quadrupole couplings", "method": {"name": "r²SCAN", "program": "our DFT code", "known_error": "In our tests on 74 crystals, 83 quadrupole couplings of various elements lay typically 10% from the measured ones, and within 25% four times in five, though small ones can be far off."}, "notes": ["The gradients are for atoms at rest. Vzz is the tensor's principal value of largest size. A coupling is the size of eQVzz/h, for the isotope's tabulated quadrupole moment Q (Stone, IAEA, INDC(NDS)-0833, 2021). A site's number counts its element's sites in the structure's order.", "The gradient at Ni is less sure than the known error says. In our repeats of gradients over 0.3 × 10²¹ V/m² that passed our other checks, our DFT code's and VASP's sizes differed by over a quarter at 17 of 48 sites of Ni and 12 of 44 of Ir, against 4% of all others.", "The remaining notes are on the crystal's structure and ground state.", "A real form can lie above another if it is made at high pressure or temperature. DFT can also misrank two forms, as r²SCAN puts rutile above anatase, and hcp Co above bcc."], "caution": "Some of these results are doubtful; see the notes after them.", "values": {"sites": {"Ni": {"Vzz_1e21_V_per_m2": -1.92, "asymmetry": 0.01, "Vzz_axis": "along c", "isotope": "61Ni", "quadrupole_coupling_size_MHz": 7.52, "highest_NQR_line_MHz": 3.76}, "Rh": {"Vzz_1e21_V_per_m2": -2.85, "asymmetry": 0.33}, "P1": {"Vzz_1e21_V_per_m2": 0.83, "asymmetry": 0.0}, "P2": {"Vzz_1e21_V_per_m2": 1.78, "asymmetry": 0.0}}}, "structure": {"cell": {"a": 5.925, "c": 3.502}, "sites": [["Ni", "3f", 0.2589, 0, 0], ["Rh", "3g", 0.6101, 0, 0.5], ["P", "1b", 0, 0, 0.5], ["P", "2c", "1/3", "2/3", 0]], "relaxed_in": "r²SCAN", "starting_structure": "a calculated one from the Materials Project"}, "ground_state": {"method": "r²SCAN", "program": "our DFT code", "energy_above_hull_meV_per_atom": 71, "magnetic_order": "none"}, "notes_on_the_results": {"notes": ["By Löwdin's projections, Ni's d orbitals hold 8.90 electrons, and dxy + dx²−y² − (dxz + dyz)/2 − dz² is −0.09, with z along the axis of Vzz. These counts move charge from anions to cations, so they compare only between sites with like neighbours, and to about 0.03 electron. A positive imbalance makes Vzz more positive, but uneven p orbitals, which aren't counted, often outweigh it.", "At Rh, P1 and P2, a coarser mesh of k-points may change the gradient by up to a quarter, or by 0.04 × 10²¹ V/m² where it is small.", "The remaining notes are on the crystal's structure and ground state.", "The crystal lies 71 meV per atom above another structure of this formula, one from the Materials Project in space group P4/nmm."]}, "run_times": {"this_property": ["Our DFT code, r²SCAN single point with electric field gradients (9 atoms, 4,508 k-points): 20 s on 16 vCPUs (AMD EPYC).", "Our DFT code, r²SCAN single point with electric field gradients (9 atoms, 2,178 k-points): 34 s on 4 vCPUs (AMD EPYC).", "Our DFT code, r²SCAN single point (9 atoms, 1,134 k-points): 23 s on 4 vCPUs (AMD EPYC).", "Together these used 9.1 vCPU-minutes."]}}